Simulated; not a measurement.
{"formula": "AgCd2InSe4", "space_group": "I-42m", "property": "point defect", "of": {"defect": "Sn on In's site"}, "method": {"name": "HSE06 supercell at one k-point, with the atoms held where r²SCAN+rVV10 left them after a search in PBEsol, and corrected for its size", "program": "VASP 6.6.1, with our DFT code for the band gap and the permittivities, and pydefect 0.10.1 for the correction", "known_error": "Twenty donors' levels were 0.13 eV from measured ones on average, but the eight deeper than 0.1 eV were 0.3 off and the worst 1.2."}, "notes": ["Charges from +1 to −1 were calculated, in a supercell of 48 atoms whose images lie 11.4 Å apart. There, at one mean-value k-point, away from Γ, VASP relaxed eight defect structures with PBEsol, and then, with r²SCAN+rVV10, the best at each charge that the defect held. A relaxation stops, often at its first step in the second functional, once it is predicted to gain under 4 meV more in the first or 8 meV in the second, and that gain is counted. One that runs out of steps may have up to 50 meV left. The size correction (after Kumagai and Oba) uses a static permittivity of 10.4 to 10.6 by axis.", "Only the nearest neighbours are listed, so longer bonds may be left out.", "A shallow level's depth isn't the hybrid's own, since the model takes its mass and permittivity from the study in r²SCAN.", "The remaining notes are on the crystal's structure and ground state.", "r²SCAN+rVV10 puts Cu's and Ag's filled d levels too high, so such a compound's gap is typically 0.6 to 1.1 eV too narrow, and can close."], "structure": {"cell": {"a": 6.115, "c": 11.978}, "sites": [["Ag", "2a", 0, 0, 0], ["Cd", "4d", 0, 0.5, 0.25], ["In", "2b", 0, 0, 0.5], ["Se", "8i", 0.2468, 0.2468, 0.3769]], "relaxed_in": "r²SCAN+rVV10", "starting_structure": "a calculated one from the Alexandria database"}, "values": {"host_band_gap_eV": 1.19, "stable_charges": [1, 0], "transition_levels": [{"charges": "+1/0", "above_valence_band_eV": 1.18, "below_conduction_band_eV": 0.01, "kind": "shallow donor"}]}, "ground_state": {"method": "r²SCAN+rVV10", "program": "our DFT code", "energy_above_hull_meV_per_atom": 1, "magnetic_order": "none"}, "notes_on_the_results": {"notes": ["VASP then ran HSE06 on two of the defect's structures and on the perfect cell, with the atoms held. Those are the states that were stable in r²SCAN or might become so, and the hybrid hasn't tested any other charge. The valence-band top is the perfect cell's highest level, moved by r²SCAN's step from its k-point to the true top, and the gap of 1.2 eV is HSE06's by our DFT code.", "As the Fermi level rises through the gap, the defect's charge goes from +1 to 0. (+1/0) is shallow: no deeper state of its electron was found, and a hydrogen-like model with a calculated band mass of 0.1 free-electron masses binds it by roughly 0.013 eV. No negative state was found to be stable in the gap.", "Counting from the valence-band top, the study from r²SCAN+rVV10's energies, in the same gap, has (+1/0) shallow, about 0.013 eV from the conduction-band bottom by a hydrogen-like model.", "At a charge of +1, it has 4 Se at 2.56 Å, where In had 4 Se at 2.59 Å."]}, "run_times": {"this_property": ["Our DFT code, r²SCAN single point, 2 runs (8 atoms): 6 s (75 k-points) and 12 s (200 k-points) on 4 vCPUs (Intel Xeon 6975P-C).", "Our DFT code, r²SCAN single point with band energies, 3 runs (8 atoms): from 8 s (75 k-points, bands at 4 k-points) to 14 s (5×5×5 k-mesh, bands at 70 k-points) on 4 vCPUs, summing to 31 s.", "Our DFT code, HSE06 single point (8 atoms, 75 k-points): 36 s on 16 vCPUs (AMD EPYC).", "Our DFT code, r²SCAN DFPT Γ-point phonons, permittivity and Born charges with their ground state (8 atoms, 200 k-points, further k-points of its own for the field's response): 4.3 min on 4 vCPUs (Intel Xeon 6975P-C).", "pydefect, finite-size charge corrections, 13 runs: 2 to 3 s each on 4 vCPUs, summing to 27 s.", "Its runs, timed or not, include those on the perfect crystal, and the semilocal search for the defect's structures."]}}